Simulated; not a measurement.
{"formula": "AuGaSn", "space_group": "F-43m", "property": "band gap", "method": {"name": "HSE06, without phonons or spin–orbit coupling", "program": "dft", "known_error": "In our tests HSE06 closed several narrow gaps, of up to 0.3 eV, and an optical one of 0.75 eV. A zero can also be false where the real crystal has a lower symmetry."}, "notes": ["The remaining notes are on the crystal's structure and ground state.", "r²SCAN puts grey tin, the reference for Sn, about 0.1 eV per atom too far below white tin, the metal (against the real difference in Mehl et al., arXiv:2010.07168). So a metal's formation energy can be about 0.1 eV too high for each Sn atom, as our fit to measured intermetallics also finds, with a wide scatter. That changes its energy above the hull only where elemental Sn is a competing phase."], "values": {"band_gap_eV": 0.0, "band_gap_with_spin_orbit_eV": null}, "structure": {"cell": {"a": 6.423}, "sites": [["Au", "4a", 0, 0, 0], ["Ga", "4c", 0.25, 0.25, 0.25], ["Sn", "4d", 0.75, 0.75, 0.75]], "relaxed_in": "r²SCAN", "starting_structure": "a calculated one from the Open Quantum Materials Database"}, "ground_state": {"method": "r²SCAN", "program": "dft", "energy_above_hull_meV_per_atom": 51, "band_gap_eV": 0.0, "band_gap_with_spin_orbit_eV": 0.0, "magnetic_order": "none"}, "notes_on_the_results": {"notes": ["HSE06 with spin–orbit coupling wasn't run, since so plain a metal would have no gap with it either."]}, "run_times": {"this_property": ["HSE06 single point with band energies (3 atoms, 6×6×6 k-mesh, bands at 3 k-points): 14 s on 16 vCPUs (AMD EPYC)."]}}